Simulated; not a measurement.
{"material": "Al₀.₆₂₅Ga₀.₃₇₅N/In₀.₁₈₇₅Al₀.₈₁₂₅N on GaN(0001)", "family": "junctions of wurtzite nitrides and oxides", "design": {"substrate": "GaN", "face": "0001", "first": "Al0.625Ga0.375N", "second": "In0.1875Al0.8125N"}, "junction": "Al₀.₆₂₅Ga₀.₃₇₅N/In₀.₁₈₇₅Al₀.₈₁₂₅N on GaN(0001)", "substrate": "GaN", "face": "0001", "method": "VASP 6.6.1, with our DFT code for larger cells. Each layer is strained to the substrate's lattice and relaxed in r²SCAN+rVV10. Its band edges are HSE06's, plus the shift that spin–orbit coupling gives the valence edge in r²SCAN. A superlattice of the two, relaxed in r²SCAN, lines them up. An alloy's conduction edge is the centre of its lowest unfolded valley. For the second layer, our DFT code then relaxed the small cell and several random ones of 256 atoms in r²SCAN+rVV10, under the same strain, and calculated their levels in HSE06. The random cells' mean edges take the place of the small cell's. They are lined up with that cell by the mean potential at their atoms. The two programs' energies are matched at the small cell's highest filled and lowest empty levels, and our DFT code's unfolded weights are scaled to match VASP's in the small cell. The superlattice, the spin–orbit shift and the structures that are shown are the small cell's.", "check_against_measurements": {"summary": "Against ten measured wurtzite junctions, all with GaN or ZnO as one side, changes in the barrier for holes were worse than predicting none. That comes from ScAlN on GaN, which missed a second-hand value (Jin et al., 2020, as quoted by Lonergan et al., 2026) by 0.79 eV. Our DFT code gives the same barrier within 0.01, and the cause is unchecked. Scandium was left out of these rules after that was seen. The other nine missed by 0.07 on average, where their measured barriers average only 0.11 and none is over 0.25, so they miss the bar too. Of four barriers for electrons, two came out at about half the measured value, and one at over twice it. Larger barriers are unchecked, and the gaps weren't scored.", "properties": {"barrier for electrons": {"bar": "missed, with only four measured junctions against the six needed, which were 0.18 eV off on barriers that average 0.33", "least_change_taken_as_resolved": "0.35 eV"}, "barrier for holes": {"bar": "missed, with an error in a change of 0.25 eV, or 0.09 without one junction with scandium, where predicting no change has 0.17 and the bar is half of that", "least_change_taken_as_resolved": "0.35 eV"}}, "failed": {"barrier for holes, counting one junction with scandium, which was then left out of the family": "an error in a change of 0.25 eV, against a bar of 0.09 and 0.17 for predicting no change"}}, "limits": "The atoms are at rest and the interfaces abrupt. Each layer is taken as coherent and uniform, whether or not it could be grown so. This method's gaps are mostly too small, by up to about 0.3 eV in cubic III–V compounds, 0.5 in cubic II–VI ones and 0.9 in ZnO, so it can close a narrow gap that is really open. On this polar face the layers' polarisation gives them fields. The barriers are the steps at the interfaces, without those. In the second layer, the small cell lines indium up in a chain, which tends to lift and split its top valence levels. That is why the edges are from larger cells. The splitting and the structures that are shown, the superlattice's too, have the chain, and aren't the random alloy's. The random cells' standard errors are only from the scatter between them, and their edges aren't known to have converged with their size. In the second layer, the highest level of some random cells is a tail state with little of Γ's weight, and their band itself lies lower. The alloy of the first layer has only its small cell. An alloy's small cell can split its top valence bands without any strain, which lifts its valence edge. The small cell also mixes the valleys, so the conduction edge can lie 0.3 eV or more above the cell's lowest level, and is then uncertain by about 0.1. The line-up is the mean over two cuts of the alloy's cell, of which the first is shown. The check against measurements was made without the larger cells, so it doesn't test that step.", "definition": "A barrier is the step in energy that a carrier meets in passing from the first layer into the second, as the mean of the superlattice's two interfaces. For electrons it is the second layer's conduction edge less the first's, and for holes the first layer's valence edge less the second's.", "barriers_eV": {"HSE06": {"electrons": -0.427, "holes": 0.021}, "HSE06 with spin–orbit coupling": {"electrons": -0.427, "holes": 0.024}}, "alignment_as_calculated": "of type II, with electrons in the second layer and holes in the first, whose edges lie 3.88 eV apart, though its smaller barrier is near enough to zero for the method's error to change the type", "fields_along_0001_in_the_superlattices_layers_MV_per_cm": [1.6, -1.0], "first_layer": {"material": "Al0.625Ga0.375N", "cell": "one special quasirandom structure of 32 atoms", "unstrained_a_by_Vegards_law_A": 3.132, "mean_strain_in_plane_percent": 1.6, "strain_along_growth_axis_percent": -0.67, "mean_tensile_stress_in_plane_GPa": 7.4, "mean_bond_lengths_A": {"Al–N": 1.909, "Ga–N": 1.958}, "band_gap_eV": {"HSE06": 4.31, "HSE06 with spin–orbit coupling": 4.31}, "HSE06_valleys_above_conduction_edge_eV": {"Γ": [0.0], "U": [1.48, 1.5, 1.48], "K": [2.02], "M": [2.07, 2.17, 2.07]}, "r2SCAN_splitting_of_top_two_valence_bands_by_strain_and_the_cells_low_symmetry_eV": 0.2, "structure_before_relaxing": {"cell_A": [[6.364, 0.0, 0.0], [-3.182, 5.511, 0.0], [0.0, 0.0, 10.002]], "symbols": ["Al", "N", "Al", "N", "Al", "N", "Ga", "N", "Al", "N", "Ga", "N", "Ga", "N", "Al", "N", "Al", "N", "Al", "N", "Al", "N", "Ga", "N", "Al", "N", "Ga", "N", "Ga", "N", "Al", "N"], "positions_A": [[0.0, 1.837, 1.25], [0.0, 1.837, 3.126], [1.591, 0.919, 3.751], [1.591, 0.919, 0.625], [0.0, 1.837, 6.252], [0.0, 1.837, 8.127], [1.591, 0.919, 8.752], [1.591, 0.919, 5.626], [-1.591, 4.593, 1.25], [-1.591, 4.593, 3.126], [0.0, 3.674, 3.751], [0.0, 3.674, 0.625], [-1.591, 4.593, 6.252], [-1.591, 4.593, 8.127], [0.0, 3.674, 8.752], [0.0, 3.674, 5.626], [3.182, 1.837, 1.25], [3.182, 1.837, 3.126], [4.773, 0.919, 3.751], [4.773, 0.919, 0.625], [3.182, 1.837, 6.252], [3.182, 1.837, 8.127], [4.773, 0.919, 8.752], [4.773, 0.919, 5.626], [1.591, 4.593, 1.25], [1.591, 4.593, 3.126], [3.182, 3.674, 3.751], [3.182, 3.674, 0.625], [1.591, 4.593, 6.252], [1.591, 4.593, 8.127], [3.182, 3.674, 8.752], [3.182, 3.674, 5.626]]}, "structure_after_relaxing": {"cell_A": [[6.364, 0.0, 0.0], [-3.182, 5.511, 0.0], [0.0, 0.0, 10.031]], "symbols": ["Al", "N", "Al", "N", "Al", "N", "Ga", "N", "Al", "N", "Ga", "N", "Ga", "N", "Al", "N", "Al", "N", "Al", "N", "Al", "N", "Ga", "N", "Al", "N", "Ga", "N", "Ga", "N", "Al", "N"], "positions_A": [[0.0, 1.837, 1.245], [0.0, 1.796, 3.141], [1.591, 0.921, 3.728], [1.591, 0.924, 0.697], [-0.0, 1.832, 6.235], [-0.0, 1.876, 8.135], [1.591, 0.928, 8.77], [1.591, 0.957, 5.64], [-1.591, 4.59, 1.218], [-1.591, 4.634, 3.114], [-0.0, 3.675, 3.722], [0.0, 3.665, 0.653], [-1.591, 4.598, 6.261], [-1.591, 4.555, 8.224], [0.0, 3.667, 8.777], [0.0, 3.638, 5.671], [3.182, 1.837, 1.245], [3.182, 1.796, 3.141], [4.773, 0.921, 3.727], [4.773, 0.924, 0.697], [3.182, 1.832, 6.235], [3.182, 1.876, 8.135], [4.773, 0.928, 8.77], [4.773, 0.957, 5.64], [1.591, 4.59, 1.218], [1.591, 4.634, 3.114], [3.182, 3.675, 3.722], [3.182, 3.665, 0.653], [1.591, 4.598, 6.261], [1.591, 4.555, 8.224], [3.182, 3.667, 8.777], [3.182, 3.638, 5.671]]}}, "second_layer": {"material": "In0.1875Al0.8125N", "cell": "one special quasirandom structure of 32 atoms, and 12 random cells of 256 for its edges", "unstrained_a_by_Vegards_law_A": 3.184, "mean_strain_in_plane_percent": -0.06, "strain_along_growth_axis_percent": 0.4, "mean_tensile_stress_in_plane_GPa": 0.3, "mean_bond_lengths_A": {"Al–N": 1.908, "In–N": 2.101}, "band_gap_eV": {"HSE06": 3.904, "HSE06 with spin–orbit coupling": 3.908}, "standard_errors_of_the_random_cells_mean_eV": {"valence_edge": 0.02, "conduction_edge": 0.005, "gap": 0.024}, "small_cells_HSE06_valleys_above_its_own_conduction_edge_eV": {"Γ": [0.0], "U": [1.66, 1.71, 1.66], "K": [2.11], "M": [2.46, 2.54, 2.46]}, "small_cells_r2SCAN_splitting_of_top_two_valence_bands_by_strain_and_its_low_symmetry_eV": 0.318, "small_cells_own_highest_level_above_the_valence_edge_eV": 0.244, "structure_before_relaxing": {"cell_A": [[6.364, 0.0, 0.0], [-3.182, 5.511, 0.0], [0.0, 0.0, 10.224]], "symbols": ["In", "N", "Al", "N", "Al", "N", "Al", "N", "Al", "N", "Al", "N", "Al", "N", "Al", "N", "In", "N", "Al", "N", "Al", "N", "Al", "N", "Al", "N", "In", "N", "Al", "N", "Al", "N"], "positions_A": [[0.0, 1.837, 1.278], [0.0, 1.837, 3.195], [1.591, 0.919, 3.834], [1.591, 0.919, 0.639], [0.0, 1.837, 6.39], [0.0, 1.837, 8.307], [1.591, 0.919, 8.946], [1.591, 0.919, 5.751], [-1.591, 4.593, 1.278], [-1.591, 4.593, 3.195], [0.0, 3.674, 3.834], [0.0, 3.674, 0.639], [-1.591, 4.593, 6.39], [-1.591, 4.593, 8.307], [0.0, 3.674, 8.946], [0.0, 3.674, 5.751], [3.182, 1.837, 1.278], [3.182, 1.837, 3.195], [4.773, 0.919, 3.834], [4.773, 0.919, 0.639], [3.182, 1.837, 6.39], [3.182, 1.837, 8.307], [4.773, 0.919, 8.946], [4.773, 0.919, 5.751], [1.591, 4.593, 1.278], [1.591, 4.593, 3.195], [3.182, 3.674, 3.834], [3.182, 3.674, 0.639], [1.591, 4.593, 6.39], [1.591, 4.593, 8.307], [3.182, 3.674, 8.946], [3.182, 3.674, 5.751]]}, "structure_after_relaxing": {"cell_A": [[6.364, 0.0, 0.0], [-3.182, 5.511, 0.0], [0.0, 0.0, 10.261]], "symbols": ["In", "N", "Al", "N", "Al", "N", "Al", "N", "Al", "N", "Al", "N", "Al", "N", "Al", "N", "In", "N", "Al", "N", "Al", "N", "Al", "N", "Al", "N", "In", "N", "Al", "N", "Al", "N"], "positions_A": [[-0.0, 1.834, 1.306], [-0.0, 1.836, 3.461], [1.603, 0.891, 3.937], [1.574, 0.777, 0.466], [-0.0, 1.843, 6.389], [-0.0, 1.852, 8.305], [1.583, 0.904, 8.876], [1.594, 0.895, 5.847], [-1.572, 4.61, 1.198], [-1.461, 4.681, 3.131], [0.0, 3.717, 3.866], [0.0, 3.8, 0.558], [-1.576, 4.587, 6.458], [-1.58, 4.581, 8.331], [0.0, 3.685, 8.922], [-0.0, 3.694, 5.791], [3.182, 1.816, 1.251], [3.182, 1.692, 3.383], [4.761, 0.891, 3.937], [4.79, 0.777, 0.466], [3.182, 1.82, 6.452], [3.182, 1.837, 8.354], [4.781, 0.904, 8.876], [4.77, 0.895, 5.847], [1.572, 4.61, 1.198], [1.461, 4.681, 3.131], [3.182, 3.719, 3.877], [3.182, 3.816, 0.589], [1.576, 4.587, 6.458], [1.58, 4.581, 8.331], [3.182, 3.694, 8.915], [3.182, 3.674, 6.004]]}}, "superlattice_before_relaxing": {"cell_A": [[6.364, 0.0, 0.0], [-3.182, 5.511, 0.0], [0.0, 0.0, 30.437]], "symbols": ["Al", "N", "Al", "N", "Al", "N", "Ga", "N", "Al", "N", "Ga", "N", "Ga", "N", "Al", "N", "Al", "N", "Al", "N", "Al", "N", "Ga", "N", "Al", "N", "Ga", "N", "Ga", "N", "Al", "N", "Al", "N", "Al", "N", "Al", "N", "Ga", "N", "Al", "N", "Al", "N", "Al", "N", "Ga", "N", "In", "N", "Al", "N", "Al", "N", "Al", "N", "Al", "N", "Al", "N", "Al", "N", "Al", "N", "In", "N", "Al", "N", "Al", "N", "Al", "N", "Al", "N", "In", "N", "Al", "N", "Al", "N", "In", "N", "Al", "N", "Al", "N", "Al", "N", "In", "N", "Al", "N", "Al", "N", "In", "N"], "positions_A": [[0.0, 1.837, 1.245], [0.0, 1.796, 3.141], [1.591, 0.921, 3.728], [1.591, 0.924, 0.697], [0.0, 1.832, 6.235], [-0.0, 1.876, 8.135], [1.591, 0.928, 8.77], [1.591, 0.957, 5.64], [-1.591, 4.59, 1.218], [-1.591, 4.634, 3.114], [-0.0, 3.675, 3.722], [0.0, 3.665, 0.653], [-1.591, 4.598, 6.261], [-1.591, 4.555, 8.224], [0.0, 3.667, 8.777], [0.0, 3.638, 5.671], [3.182, 1.837, 1.245], [3.182, 1.796, 3.141], [4.773, 0.921, 3.727], [4.773, 0.924, 0.697], [3.182, 1.832, 6.235], [3.182, 1.876, 8.135], [4.773, 0.928, 8.77], [4.773, 0.957, 5.64], [1.591, 4.59, 1.218], [1.591, 4.634, 3.114], [3.182, 3.675, 3.722], [3.182, 3.665, 0.653], [1.591, 4.598, 6.261], [1.591, 4.555, 8.224], [3.182, 3.667, 8.777], [3.182, 3.638, 5.671], [0.0, 1.837, 11.276], [0.0, 1.796, 13.172], [1.591, 0.921, 13.758], [1.591, 0.924, 10.727], [-1.591, 4.59, 11.249], [-1.591, 4.634, 13.144], [-0.0, 3.675, 13.753], [0.0, 3.665, 10.684], [3.182, 1.837, 11.276], [3.182, 1.796, 13.172], [4.773, 0.921, 13.758], [4.773, 0.924, 10.727], [1.591, 4.59, 11.249], [1.591, 4.634, 13.144], [3.182, 3.675, 13.753], [3.182, 3.665, 10.684], [-0.0, 1.834, 16.352], [-0.0, 1.836, 18.507], [1.603, 0.891, 18.983], [1.574, 0.777, 15.512], [0.0, 1.843, 21.435], [-0.0, 1.852, 23.351], [1.583, 0.904, 23.922], [1.594, 0.895, 20.893], [-1.572, 4.61, 16.244], [-1.461, 4.681, 18.177], [-0.0, 3.717, 18.912], [0.0, 3.8, 15.604], [-1.576, 4.587, 21.504], [-1.58, 4.581, 23.378], [0.0, 3.685, 23.968], [0.0, 3.694, 20.837], [3.182, 1.816, 16.297], [3.182, 1.692, 18.429], [4.761, 0.891, 18.983], [4.79, 0.777, 15.512], [3.182, 1.82, 21.498], [3.182, 1.837, 23.4], [4.781, 0.904, 23.922], [4.77, 0.895, 20.893], [1.572, 4.61, 16.244], [1.461, 4.681, 18.177], [3.182, 3.719, 18.923], [3.182, 3.816, 15.635], [1.576, 4.587, 21.504], [1.58, 4.581, 23.378], [3.182, 3.694, 23.961], [3.182, 3.674, 21.05], [-0.0, 1.834, 26.613], [-0.0, 1.836, 28.768], [1.603, 0.891, 29.244], [1.574, 0.777, 25.773], [-1.572, 4.61, 26.505], [-1.461, 4.681, 28.438], [-0.0, 3.717, 29.173], [0.0, 3.8, 25.864], [3.182, 1.816, 26.558], [3.182, 1.692, 28.69], [4.761, 0.891, 29.244], [4.79, 0.777, 25.773], [1.572, 4.61, 26.505], [1.461, 4.681, 28.438], [3.182, 3.719, 29.184], [3.182, 3.816, 25.896]]}, "superlattice_after_relaxing": {"cell_A": [[6.364, 0.0, 0.0], [-3.182, 5.511, 0.0], [0.0, 0.0, 30.437]], "symbols": ["Al", "N", "Al", "N", "Al", "N", "Ga", "N", "Al", "N", "Ga", "N", "Ga", "N", "Al", "N", "Al", "N", "Al", "N", "Al", "N", "Ga", "N", "Al", "N", "Ga", "N", "Ga", "N", "Al", "N", "Al", "N", "Al", "N", "Al", "N", "Ga", "N", "Al", "N", "Al", "N", "Al", "N", "Ga", "N", "In", "N", "Al", "N", "Al", "N", "Al", "N", "Al", "N", "Al", "N", "Al", "N", "Al", "N", "In", "N", "Al", "N", "Al", "N", "Al", "N", "Al", "N", "In", "N", "Al", "N", "Al", "N", "In", "N", "Al", "N", "Al", "N", "Al", "N", "In", "N", "Al", "N", "Al", "N", "In", "N"], "positions_A": [[-0.0, 1.825, 1.201], [0.0, 1.79, 3.113], [1.588, 0.92, 3.739], [1.592, 0.889, 0.659], [0.0, 1.829, 6.242], [0.0, 1.874, 8.13], [1.593, 0.929, 8.76], [1.587, 0.959, 5.64], [-1.577, 4.593, 1.28], [-1.579, 4.633, 3.153], [0.0, 3.658, 3.742], [-0.0, 3.687, 0.634], [-1.593, 4.596, 6.254], [-1.591, 4.557, 8.21], [0.0, 3.667, 8.756], [0.0, 3.631, 5.68], [3.182, 1.8, 1.258], [3.182, 1.774, 3.149], [4.776, 0.92, 3.739], [4.772, 0.889, 0.659], [3.182, 1.831, 6.229], [3.182, 1.875, 8.121], [4.771, 0.929, 8.76], [4.777, 0.959, 5.64], [1.577, 4.593, 1.28], [1.579, 4.633, 3.153], [3.182, 3.663, 3.716], [3.182, 3.667, 0.846], [1.594, 4.597, 6.254], [1.591, 4.557, 8.21], [3.182, 3.666, 8.755], [3.182, 3.634, 5.665], [0.0, 1.847, 11.249], [0.0, 1.813, 13.138], [1.586, 0.902, 13.682], [1.593, 0.926, 10.713], [-1.592, 4.582, 11.208], [-1.594, 4.616, 13.086], [0.0, 3.693, 13.731], [0.0, 3.666, 10.647], [3.182, 1.849, 11.258], [3.182, 1.817, 13.155], [4.778, 0.902, 13.682], [4.771, 0.926, 10.713], [1.592, 4.582, 11.208], [1.594, 4.616, 13.086], [3.182, 3.702, 13.756], [3.182, 3.665, 10.646], [-0.0, 1.823, 16.373], [-0.0, 1.841, 18.534], [1.602, 0.902, 19.013], [1.578, 0.769, 15.536], [-0.0, 1.849, 21.448], [-0.0, 1.857, 23.357], [1.583, 0.907, 23.917], [1.593, 0.903, 20.915], [-1.569, 4.619, 16.302], [-1.459, 4.693, 18.222], [-0.0, 3.722, 18.94], [-0.0, 3.806, 15.689], [-1.577, 4.591, 21.512], [-1.579, 4.586, 23.38], [-0.0, 3.69, 23.963], [-0.0, 3.698, 20.858], [3.182, 1.804, 16.329], [3.182, 1.697, 18.462], [4.762, 0.902, 19.013], [4.786, 0.769, 15.536], [3.182, 1.827, 21.508], [3.182, 1.842, 23.405], [4.781, 0.907, 23.917], [4.771, 0.903, 20.915], [1.569, 4.619, 16.302], [1.459, 4.693, 18.222], [3.182, 3.725, 18.94], [3.182, 3.821, 15.743], [1.577, 4.591, 21.512], [1.579, 4.586, 23.38], [3.182, 3.7, 23.955], [3.182, 3.68, 21.066], [0.0, 1.838, 26.59], [0.0, 1.836, 28.74], [1.602, 0.889, 29.201], [1.573, 0.777, 25.764], [-1.572, 4.611, 26.487], [-1.46, 4.676, 28.415], [-0.0, 3.714, 29.146], [-0.0, 3.804, 25.853], [3.182, 1.82, 26.531], [3.182, 1.692, 28.659], [4.762, 0.889, 29.201], [4.791, 0.777, 25.764], [1.572, 4.611, 26.487], [1.46, 4.676, 28.415], [3.182, 3.716, 29.154], [3.182, 3.821, 25.884]]}, "run_times": ["r²SCAN+rVV10 relaxation of the 32-atom cell in our DFT code (32 atoms): 11 s on 16 vCPUs (AMD EPYC).", "HSE06 levels of the 32-atom cell in our DFT code (32 atoms): 21 s on 16 vCPUs (AMD EPYC).", "r²SCAN+rVV10 relaxation of a random cell of 256 atoms in our DFT code, 12 runs (256 atoms): 112 to 418 s each on 32 vCPUs (AMD EPYC, Intel Xeon).", "HSE06 levels of a random cell of 256 atoms in our DFT code, 12 runs (256 atoms): 11 to 21 s each on one H200."]}